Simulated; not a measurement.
{"formula": "BaCa(SO4)2", "space_group": "P-3m1", "property": "spin–orbit splittings at the band edges", "method": {"name": "r²SCAN with spin–orbit coupling", "program": "dft", "known_error": "In our tests on 11 semiconductors with no atom heavier than tellurium, r²SCAN's split-off energies were typically 5% under the measured ones (in Carrier and Wei, arXiv:cond-mat/0403409), while its gaps are usually too narrow, and its spin splittings have had only one test against measurement (Sakano et al., arXiv:1205.3005)."}, "notes": ["The bands, and so the gap, were made self-consistent with spin–orbit coupling, with no atom moved.", "The crystal has an inversion, which with time reversal keeps every level twofold, so no band's spins are split.", "The remaining notes are on the crystal's structure and ground state.", "The gap in r²SCAN is typically 20 to 30% too narrow, by our tests."], "structure": {"cell": {"a": 5.333, "c": 7.754}, "sites": [["Ba", "1a", 0, 0, 0], ["Ca", "1b", 0, 0, 0.5], ["S", "2d", "1/3", "2/3", 0.2331], ["O", "2d", "1/3", "2/3", 0.0427], ["O", "6i", 0.1823, 0.8177, 0.2961]], "relaxed_in": "r²SCAN", "starting_structure": "a calculated one from the Alexandria database"}, "values": {"r²SCAN_gap_without_the_coupling_eV": 6.0, "r²SCAN_gap_with_the_coupling_eV": 6.01, "valence_top_at": "Γ", "conduction_bottom_at": "Γ", "valence_spin_splitting_meV": 0, "valence_spin_splitting_coefficient_α_eV_Å": 0, "conduction_spin_splitting_meV": 0, "conduction_spin_splitting_coefficient_α_eV_Å": 0}, "ground_state": {"method": "r²SCAN", "program": "dft", "energy_above_hull_meV_per_atom": 37, "magnetic_order": "none"}, "notes_on_the_results": {"notes": ["Without the coupling, neither edge is a threefold level that lies clear of the other bands, so no split-off energy is given."]}, "run_times": {"this_property": ["r²SCAN+SOC single point with band energies (12 atoms, 75 k-points, with a search for the band edges over many further k-points): 8 s on 16 vCPUs (AMD EPYC)."]}}